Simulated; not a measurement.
{"formula": "AlNbBr8", "space_group": "Cmcm", "property": "spin–orbit splittings at the band edges", "method": {"name": "r²SCAN with spin–orbit coupling", "program": "dft", "known_error": "In our tests on 11 semiconductors with no atom heavier than tellurium, r²SCAN's split-off energies were typically 5% under the measured ones (in Carrier and Wei, arXiv:cond-mat/0403409), while its gaps are usually too narrow, and its spin splittings have had only one test against measurement (Sakano et al., arXiv:1205.3005)."}, "notes": ["The bands, and so the gap, were made self-consistent with spin–orbit coupling, with no atom moved.", "The crystal has an inversion, which with time reversal keeps every level twofold, so no band's spins are split.", "Coordinates of k are in the reciprocal axes of the conventional cell."], "caution": "The crystal's structure or ground state is in some doubt; see the notes after the results.", "values": {"r²SCAN_gap_without_the_coupling_eV": 1.73, "r²SCAN_gap_with_the_coupling_eV": 1.7, "valence_top_at": "Γ", "conduction_bottom_at": "near k = (0, 0, 0.38)", "valence_spin_splitting_meV": 0, "valence_spin_splitting_coefficient_α_eV_Å": 0, "conduction_spin_splitting_meV": 0, "conduction_spin_splitting_coefficient_α_eV_Å": 0}, "structure": {"cell": {"a": 8.193, "b": 17.986, "c": 8.574}, "sites": [["Al", "4c", 0, 0.1859, 0.25], ["Nb", "4c", 0, 0.3922, 0.25], ["Br", "8f", 0, 0.1166, 0.0294], ["Br", "8f", 0, 0.3695, 0.5336], ["Br", "8g", 0.2203, 0.2709, 0.25], ["Br", "8g", 0.226, 0.4765, 0.25]], "relaxed_in": "r²SCAN+rVV10", "starting_structure": "a calculated one from the Materials Project"}, "ground_state": {"method": "r²SCAN+rVV10", "program": "dft", "energy_above_hull_meV_per_atom": 2, "magnetic_order": "none"}, "notes_on_the_results": {"notes": ["Without the coupling, neither edge is a threefold level that lies clear of the other bands, so no split-off energy is given.", "The remaining notes are on the crystal's structure and ground state.", "In our tests on crystals of molecules, so narrow a gap in r²SCAN+rVV10 was typically 25 to 40% narrower than HSE06's."]}, "run_times": {"this_property": ["r²SCAN single point, 2 runs (20 atoms): 16 s (3×3×3 k-mesh) and 23 s (90 k-points) on 4 vCPUs.", "r²SCAN single point with band energies, 2 runs (20 atoms, 3×3×3 k-mesh): 22 s (bands at 11 k-points) and 33 s (bands at 47 k-points) on 4 vCPUs (Intel Xeon 6975P-C).", "r²SCAN+SOC single point with band energies (20 atoms, 3×3×3 k-mesh, with a search for the band edges over many further k-points): 18 s on 16 vCPUs (AMD EPYC).", "Together these used 11 vCPU-minutes."]}}